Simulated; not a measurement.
{"formula": "TeO2", "space_group": "Fdd2", "property": "electric field gradients and quadrupole couplings", "method": {"name": "r²SCAN", "program": "dft", "known_error": "In our tests on 74 crystals, 83 quadrupole couplings of various elements lay typically 10% from the measured ones, and within 25% four times in five, though small ones can be far off."}, "notes": ["The gradients are for atoms at rest. Vzz is the tensor's principal value of largest size. A coupling is the size of eQVzz/h, for the isotope's tabulated quadrupole moment Q (Stone, IAEA, INDC(NDS)-0833, 2021).", "Spin–orbit coupling is left out, which can move the gradients at and beside Te. In our tests it moved some heavy elements' by next to nothing, and Bi's in Bi₂Se₃ by over half.", "The remaining notes are on the crystal's structure and ground state.", "The gap in r²SCAN is typically 20 to 30% too narrow, by our tests."], "values": {"sites": {"Te": {"Vzz_1e21_V_per_m2": -49.4, "asymmetry": 0.5}, "O": {"Vzz_1e21_V_per_m2": 11.5, "asymmetry": 0.56, "Vzz_axis": "at 13° to its shortest bond (to Te)", "isotope": "17O", "quadrupole_coupling_size_MHz": 7.15, "highest_NQR_line_MHz": 2.03}}}, "structure": {"cell": {"a": 8.207, "b": 10.389, "c": 4.496}, "sites": [["Te", "8a", 0, 0, 0], ["O", "16b", 0.1015, 0.1879, 0.9641]], "relaxed_in": "r²SCAN", "starting_structure": "a calculated one from the Alexandria database"}, "ground_state": {"method": "r²SCAN", "program": "dft", "energy_above_hull_meV_per_atom": 14, "magnetic_order": "none"}, "notes_on_the_results": {"notes": ["By Löwdin's projections, O's p orbital along the axis of Vzz holds 1.45 electrons, and the two across it 1.79 each on average. These counts move charge from anions to cations, so they compare only between sites with like neighbours, and to about 0.03 electron. In our tests such counts followed large changes of a gradient, but not always those of about 10%.", "The remaining notes are on the crystal's structure and ground state.", "The crystal lies 14 meV per atom above another structure of this formula, a measured one (COD 1530871) in space group P4_32_12."]}, "run_times": {"this_property": ["r²SCAN single point with electric field gradients (6 atoms, 480 k-points): 9 s on 4 vCPUs (AMD EPYC).", "r²SCAN single point (6 atoms, 480 k-points): 11 s on 4 vCPUs (AMD EPYC).", "Together these used 80 vCPU-seconds."]}}